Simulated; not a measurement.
{"formula": "C30H38O6", "space_group": "P-1", "property": "orbital make-up of the electronic states", "method": {"name": "r²SCAN+rVV10, with Löwdin's projections of the states", "program": "our DFT code", "known_error": "In our tests on 61 crystals, our DFT code and VASP agreed within 0.05 eV on a centre and 1 point on a share nine times in ten, but another choice of orbitals often changes a share by 10 to 60% of itself, and typically moves a centre by 0.1 eV, or by 0.3 for an early metal's d and 0.7 for a metal's p."}, "notes": ["Our DFT code projects the states on free atoms' orbitals, made orthogonal by Löwdin's method, and our own script averages over energy, so counts and shares are approximate.", "A shell's centre is the mean energy of the middle 80% of its filled states, over all its element's atoms, and its marks are the means around their 10% and 90% points. Its count includes its share of the bonds, so a formally empty shell has one too.", "What a shell has below the lowest energy that is counted, as in the 2s bands of N, O and F, is left out, so its count can be short.", "Energies are from the valence-band top, and states are counted down to −12 eV. A shell may have gaps between its marks, so its centre is a mean and needn't be a level. Weight in a distant band can pull a mark far out, and the centre too.", "The shares of the highest filled and the lowest empty state are means over any states that are degenerate with them. Those within 0.3 eV can differ, since a flatter band nearby can outweigh that state.", "The rest of the states lies in shells that aren't named, such as most elements' outer s, or in no orbital, as between the atoms.", "The remaining notes are on the crystal's structure and ground state.", "In a crystal of molecules, the gap in r²SCAN+rVV10 was typically 35 to 45% narrower than by G₀W₀ in our tests."], "values": {"filled_shells": {"C 2p": {"electrons_per_atom": 2.8, "centre_eV": -4.73, "lower_mark_eV": -9.0, "upper_mark_eV": -1.5}, "H 1s": {"electrons_per_atom": 0.7, "centre_eV": -5.14, "lower_mark_eV": -9.7, "upper_mark_eV": -2.3}, "O 2p": {"electrons_per_atom": 4.5, "centre_eV": -4.31, "lower_mark_eV": -8.5, "upper_mark_eV": -0.8}}, "shares_within_0.3_eV_of_the_valence_band_top_percent": {"C 2p": 72, "O 2p": 24, "H 1s": 2, "the rest": 1}, "shares_within_0.3_eV_of_the_conduction_band_bottom_percent": {"C 2p": 67, "O 2p": 31, "the rest": 2}, "shares_of_the_highest_filled_state_percent": {"C 2p": 72, "O 2p": 24, "H 1s": 3, "the rest": 1}, "shares_of_the_lowest_empty_state_percent": {"C 2p": 65, "O 2p": 33, "the rest": 2}}, "structure": {"cell": {"a": 7.806, "b": 8.133, "c": 10.936, "alpha": 92.77, "beta": 112.13, "gamma": 94.59}, "sites": [["C", "2i", 0.0612, 0.0699, 0.4939], ["C", "2i", 0.0872, 0.2194, 0.5653], ["C", "2i", 0.1446, 0.5567, 0.7023], ["C", "2i", 0.1775, 0.7125, 0.7688], ["C", "2i", 0.2046, 0.3523, 0.5468], ["C", "2i", 0.2238, 0.5352, 0.1789], ["C", "2i", 0.2342, 0.5165, 0.6174], ["C", "2i", 0.2359, 0.2823, 0.037], ["C", "2i", 0.2535, 0.0362, 0.8951], ["C", "2i", 0.3032, 0.832, 0.7507], ["C", "2i", 0.295, 0.7164, 0.2253], ["C", "2i", 0.3084, 0.4625, 0.0864], ["C", "2i", 0.3229, 0.2149, 0.9442], ["C", "2i", 0.3573, 0.6389, 0.5986], ["C", "2i", 0.3919, 0.7941, 0.6642], ["H", "2i", 0.0147, 0.2331, 0.6311], ["H", "2i", 0.0447, 0.4669, 0.7161], ["H", "2i", 0.0719, 0.5224, 0.127], ["H", "2i", 0.0839, 0.2708, 0.9857], ["H", "2i", 0.1039, 0.7403, 0.8324], ["H", "2i", 0.103, 0.0206, 0.8377], ["H", "2i", 0.2188, 0.1555, 0.4167], ["H", "2i", 0.2358, 0.7672, 0.2932], ["H", "2i", 0.2532, 0.4623, 0.2649], ["H", "2i", 0.2654, 0.2074, 0.122], ["H", "2i", 0.2618, 0.7931, 0.1414], ["H", "2i", 0.2854, 0.9579, 0.9782], ["H", "2i", 0.2812, 0.5365, 0.001], ["H", "2i", 0.2936, 0.2889, 0.859], ["H", "2i", 0.427, 0.6098, 0.5327], ["H", "2i", 0.4462, 0.7319, 0.2768], ["H", "2i", 0.46, 0.4723, 0.1375], ["H", "2i", 0.4743, 0.2265, 0.9952], ["H", "2i", 0.486, 0.8899, 0.65], ["O", "2i", 0.1424, 0.0423, 0.4098], ["O", "2i", 0.2855, 0.3277, 0.4677], ["O", "2i", 0.3474, 0.9861, 0.8113]], "relaxed_in": "r²SCAN+rVV10", "starting_structure": "a measured one from the Crystallography Open Database"}, "ground_state": {"method": "r²SCAN+rVV10", "program": "our DFT code", "energy_above_hull_meV_per_atom": 146, "magnetic_order": "none"}, "notes_on_the_results": {"notes": ["The remaining notes are on the crystal's structure and ground state.", "Its volume ends 6% smaller than in the measured structure from which it began. The calculation leaves out thermal and zero-point expansion."]}, "run_times": {"this_property": ["Our DFT code, r²SCAN+rVV10 single point with density of states (74 atoms, 36 k-points, 336-point k-mesh for the density of states): 3.1 min on 16 vCPUs (AMD EPYC)."]}}